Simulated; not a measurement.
{"formula": "CaIrZnGa", "space_group": "Cmc2_1", "property": "optical response and colour of a metal", "method": {"name": "r²SCAN", "program": "dft", "known_error": "In our tests on 21 metals, its reflectance near 633 nm missed the measured one by 4 percentage points in the median, but by 19 to 28 in copper, TiN and AuAl₂, and in an earlier test by 38 in VN."}, "notes": ["The spectrum is that of independent particles, without local fields or spin–orbit coupling. The free electrons' damping isn't calculated, but taken as 0.1 eV. The transitions between bands are smeared by 0.1 eV, and their lifetimes, which would smooth peaks and dips, are left out.", "A reflectance is a flat surface's at normal incidence, and the colour is that of its mirror reflection in daylight. They and ε are means over polarisations. The film is free-standing and has that mean ε, and the sunlight is AM1.5G. The sphere is far smaller than the wavelength, and a value for a range is a mean over photon energy.", "The lowest plasmon is taken as the first energy at which ε₁ rises through zero with an ε₂ under 2, or under 5 if that zero is sharp. The strongest peak of energy loss can lie far higher. Over 8 eV ε₁ often grazes zero, so the plasmon can be many eV wide, and another zero could have counted. Its energy hasn't been tested against measurement."], "values": {"unscreened_plasma_energy_of_free_electrons_eV": 4.24, "least_unscreened_plasma_energy_over_polarisations_eV": 1.85, "polarisation_of_plasmon_and_onset": "along a", "lowest_plasmon_eV": 13.56, "interband_onset_eV": null, "reflectance_percent": {"450 nm": 54, "550 nm": 58, "633 nm": 61, "650 nm": 61}, "permittivity_at_633_nm": {"ε1": -11, "ε2": 22}, "interband_ε2": {"0.5 eV": 60, "0.75 eV": 48, "1 eV": 31, "1.25 eV": 24, "1.5 eV": 23, "2 eV": 20, "3 eV": 9.6, "5 eV": 4.0}, "plasmonic_quality_−ε1/ε2_at_633_nm": 0.48, "colour_CIELAB": {"L*": 81, "a*": 1, "b*": 4, "C*": 5}, "sunlight_absorbed_by_an_opaque_piece_percent": 39, "daylight_through_a_10_nm_film_percent": 30, "width_of_hyperbolic_range_eV": 0.0, "absorption_of_a_small_sphere_in_water_um2_per_um3": {"400 to 700 nm": 19, "700 to 1350 nm": 5.7}, "mean_interband_ε2_from_800_to_2500_nm": 35}, "structure": {"cell": {"a": 4.079, "b": 10.475, "c": 7.154}, "sites": [["Ca", "4a", 0, 0.0627, 0], ["Ir", "4a", 0, 0.216, 0.4932], ["Zn", "4a", 0, 0.3485, 0.1912], ["Ga", "4a", 0, 0.3394, 0.8024]], "relaxed_in": "r²SCAN", "starting_structure": "a calculated one from the Open Quantum Materials Database"}, "ground_state": {"method": "r²SCAN", "program": "dft", "energy_above_hull_meV_per_atom": 44, "magnetic_order": "none"}, "notes_on_the_results": {"notes": ["The free electrons' plasma energy is 4.24 eV (5.0 along a, 1.9 along b and 5.0 along c). The plasmon is given for light polarised along a, where the crystal conducts best. That polarisation's ε₁ first rises through zero at 1.58 eV, but with an ε₂ of 26 that is too damped to count as a plasmon. The lowest zero that is sharp, or has little loss, is the plasmon at 13.56 eV.", "Up to 8 eV, the mean ε₂ of the transitions between bands has a local peak of 5.1 at 7.5 eV. For light polarised along a, the ε₂ of the transitions between bands is already over 1 at 0.3 eV, the lowest energy that is looked at, so no onset is given. A clear window, in which it stays under 1 just above the plasmon, is looked for only where the plasmon lies under 5 eV.", "At 633 nm, by axis, ε is −20 + 38i along a, 1.3 + 10i along b and −13 + 18i along c. Depending on the polarisation, it reflects 73% along a, 40% along b and 69% along c, a contrast of 33 points.", "Between 0.5 and 5 eV, a small sphere of it in water absorbs with its most prominent peak at 4.72 eV, where its cross-section for each volume is 105 μm² per μm³ and ε is −1.9 + 3.4i for the polarisation that absorbs most. The sphere's plasmon needs ε₁ near −3.5 and a small ε₂.", "From 1.84 eV to 3.34 eV, ε₁ is negative for one polarisation and positive for another, and that is the widest of several such stretches. But to count as hyperbolic it has to be larger in size than ε₂ in both, and no such range is 0.05 eV wide. Within that stretch it comes nearest at 2.64 eV, where ε is −8.3 + 9.7i along a, 5.7 + 10i along b and −7.4 + 11i along c."]}, "run_times": {"this_property": ["r²SCAN single point with independent-particle optics (8 atoms, 432 k-points, 216-point k-mesh for the optics, 119 bands, k·p interpolation between the k-points): 2.3 min on 4 vCPUs (AMD EPYC)."]}}